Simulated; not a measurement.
{"formula": "Na2PbNpCl8", "space_group": "P2/m", "property": "magnetic ordering temperature, exchange couplings and magnons", "method": {"name": "r²SCAN+U (U = 1 eV on Np) fit to collinear orders' energies, with a classical Monte Carlo", "program": "The DFT code and UppASD 6.0.2", "known_error": "Our tests had too few crystals with such spins to give its error."}, "notes": ["These values belong to the calculated collinear order, which may well not be the real one, and another order would have others.", "The couplings are from the energies of collinear orders, with the relaxed crystal held. 14 runs were made, in cells of up to 24 atoms. The k-meshes have 16 to 27 points.", "The Curie–Weiss temperature is much rougher than an ordering temperature, and can have the wrong sign where couplings compete.", "With the same couplings, quantum spins S would have mean-field and Curie–Weiss temperatures (S + 1)/S times as large as these classical ones.", "With a U the couplings and magnons may still be too strong. Classical spins order too low, which can hide that in the temperature.", "The remaining notes are on the crystal's structure and ground state.", "The ground state's moments on neptunium are the spins alone, without the orbital moments that spin–orbit coupling brings. The real moments on neptunium, and their order, may be quite different, or they may vanish.", "r²SCAN+U can choose the wrong magnetic order, or give one to a crystal that really has none."], "caution": "Some of these results are doubtful; see the notes after them.", "structure": {"cell": {"a": 6.333, "b": 8.568, "c": 6.557, "beta": 92}, "sites": [["Na", "2i", 0, 0.2402, 0], ["Pb", "1g", 0.5, 0, 0.5], ["Np", "1h", 0.5, 0.5, 0.5], ["Cl", "2m", 0.2239, 0, 0.1632], ["Cl", "2n", 0.2399, 0.5, 0.1822], ["Cl", "4o", 0.2758, 0.2766, 0.6622]], "relaxed_in": "r²SCAN+U (U = 1 eV on Np)", "starting_structure": "a calculated one from the Alexandria database"}, "values": {"curie_temperature_K": null}, "ground_state": {"method": "r²SCAN+U", "program": "dft", "energy_above_hull_meV_per_atom": 42, "magnetic_order": "ferromagnetic", "kind_of_order_is_decided_in_this_method": false}, "notes_on_the_results": {"notes": ["Because of the f moments of Np, none of the figures below is given as a value.", "They are fitted to E = −Σ J e·e over pairs of unit vectors, so a positive J favours parallel spins. There are 4 couplings, out to 9.0 Å, which take in those of longer bonds. The fit misses the energies by 0.00 meV per spin, where those energies span 0.16 meV per spin. The spins are Np 3.0 μB, by the orders' net moments. Spin–orbit coupling is left out, and the functional describes the f moments of Np badly, so what follows may be far from the truth. One of the orders lies 0.15 meV per spin below the calculated order.", "The chief couplings in meV, each with the first atom's number of such neighbours: Np–Np −0.02 (2 at 6.33 Å), −0.01 (2 at 6.56 Å), +0.01 (2 at 8.57 Å), −0.06 (2 at 8.96 Å).", "All of one atom's couplings add up to: Np −0.17 meV.", "Cooled in UppASD, the model ends in another collinear order, 0.15 meV per spin below this order. In that state the Np–Np pairs at 6.33 Å that are parallel in this order have a mean cosine of −1.00, and the Np–Np pairs at 8.96 Å that are parallel in this order have a mean cosine of −1.00.", "In a classical Monte Carlo (UppASD) the cooled state orders at 0.21 K, against 0.53 K in mean field. That state isn't the collinear order that was calculated. In one direction the order has next to no stiffness, so the Monte Carlo's figure depends much on the shape of the sample that was simulated, and isn't given as a value. The Curie–Weiss temperature is −0.65 K for these classical spins.", "The remaining notes are on the crystal's structure and ground state.", "The magnetic order is undecided, since the lowest states are too close to rank with confidence."]}, "run_times": {"this_property": ["r²SCAN+U single point, 14 runs (24 atoms, spin-polarised): from 22 s to 62 s (both of those: 16 k-points) on 16 vCPUs, summing to 10 min.", "UppASD, classical Heisenberg Monte Carlo temperature scan with the model's ground state (1 spin and 4 couplings per cell, supercells of some thousands of spins): 26 s on 16 vCPUs (AMD EPYC).", "Together these used 2.9 vCPU-hours."]}}